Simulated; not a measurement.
{"formula": "HfCoSn", "space_group": "P-62m", "property": "magnetocrystalline anisotropy and orbital moments", "method": {"name": "r²SCAN with spin–orbit coupling, in the projected form, by second variation, summed by tetrahedra, without the spins' canting", "program": "dft", "known_error": "On 20 ferromagnetic metals in our tests, given their measured structures and orders, it had the measured easy direction for 16 and the anisotropy constant within a factor of two for 10, but another order can reverse its sign. r²SCAN has no unique form for spins that can tilt. On 60 random magnets with small cells, in the DFT code but with smearing, older PAW data and coarser k-meshes, the spin–orbit part in its multicollinear form, which we trust less, differed from the projected form's by a median of 21%, and had the other sign for 6."}, "notes": ["The anisotropy is for 0 K, and includes the dipolar energy. We haven't tested the orbital moments against measurements.", "The remaining notes are on the crystal's structure and ground state.", "r²SCAN puts the magnetic metals Cr, Fe and Co too low in energy beside many of their compounds, so one that has been made can seem unstable, most of all where that element is among its competing phases.", "r²SCAN can give a metal moments that are too large, or that the real one lacks, and can choose the wrong order."], "caution": "Some of these results are doubtful; see the notes after them.", "values": {"anisotropy_constant_MJ_per_m3": -0.044, "anisotropy_energy_meV_per_magnetic_atom": -0.021, "easy_plane_at_right_angles_to": "c", "direction_is_clear_of_the_k_point_error": true, "orbital_moments_μB": {"spins along c": {"Co2": 0.062}, "spins along a": {"Co2": 0.08}}}, "structure": {"cell": {"a": 7.11, "c": 3.543}, "sites": [["Hf", "3f", 0.3942, 0, 0], ["Co", "1a", 0, 0, 0], ["Co", "2d", "1/3", "2/3", 0.5], ["Sn", "3g", 0.7349, 0, 0.5]], "relaxed_in": "r²SCAN", "starting_structure": "a calculated one from the Alexandria database"}, "ground_state": {"method": "r²SCAN", "program": "dft", "energy_above_hull_meV_per_atom": 13, "magnetic_order": "antiferromagnetic"}, "notes_on_the_results": {"notes": ["In the calculated order, spins are parallel out to 3.54 Å, and opposed in all of the Co2–Co2 pairs at 4.10 Å and in all at 5.42 Å. An element's sites are numbered as they come in the structure. The real crystal's pattern can be another.", "Spin–orbit coupling is added to the collinear state by second variation. In r²SCAN the spin moments within atomic spheres are Co2 ±1.25 μB.", "The spins lie in the plane at right angles to c. Along c they cost 0.0211 meV per magnetic atom more, so K = −0.044 MJ/m³, to within about 0.017 from the k-points and how they are summed.", "In meV per magnetic atom, the energy along a less that along c is made of −0.0324 from spin–orbit coupling in second variation with smearing, +0.0050 from removing the smearing and +0.0063 from the dipolar fields between the atoms (without a sample's shape). Half the change in each element's spin–orbit energy is Hf +0.0156, Co −0.0947, Sn +0.0522. That splits what two elements cause together equally between them, and would add up to the first part if second order were exact.", "Orbital moments are means over a site's atoms, projected on orthogonalised (Löwdin) atomic orbitals, in second variation, and positive where parallel to the atom's spin.", "The elements' parts nearly cancel, so second variation may be far off a self-consistent result.", "The dipolar part is summed over the spin density of the run without spin–orbit coupling. It leaves out each atom's field on itself, taking an atom to be all the points that lie nearest to it. With touching spheres as the atoms, it would be +0.0069 meV per magnetic atom, in place of +0.0063.", "In its projected form, r²SCAN sees the spin density only along the direction that is being tested, so a tilt of the spins away from that direction has no exchange field. Symmetry lets the spins cant when they lie along some of these directions. The projected form leaves out the energy of that canting, which can exceed the whole anisotropy, and reverse its sign.", "The finest k-mesh has 2,376 points. The directions' energies are summed on it by tetrahedra, which have no smearing but converge more slowly with the k-mesh. The density, the spin and orbital moments and the elements' shares have a Gaussian smearing of 0.1 eV. The PAW data and the cutoff, of 561 eV, are the defaults of the DFT code."]}, "run_times": {"this_property": ["r²SCAN single point (9 atoms, 297 k-points, spin-polarised): 39 s on 4 vCPUs (Intel Xeon).", "NumPy and SciPy, dipolar sum over the spin density: 5 s on 4 vCPUs (Intel Xeon).", "r²SCAN single point with force-theorem magnetic anisotropy, continued from the converged state (9 atoms, 297 k-points, 2,376-point k-mesh for the non-self-consistent bands, spin-polarised): 6.9 min on 4 vCPUs (Intel Xeon).", "Together these used 30 vCPU-minutes."]}}